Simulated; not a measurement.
{"formula": "KC3O4N5", "space_group": "P2_1/c", "property": "spin–orbit splittings at the band edges", "method": {"name": "r²SCAN with spin–orbit coupling", "program": "dft", "known_error": "In our tests on 11 semiconductors with no atom heavier than tellurium, r²SCAN's split-off energies were typically 5% under the measured ones (in Carrier and Wei, arXiv:cond-mat/0403409), while its gaps are usually too narrow, and its spin splittings have had only one test against measurement (Sakano et al., arXiv:1205.3005)."}, "notes": ["The bands, and so the gap, were made self-consistent with spin–orbit coupling, with no atom moved.", "The crystal has an inversion, which with time reversal keeps every level twofold, so no band's spins are split.", "Coordinates of k are in the reciprocal axes of the conventional cell.", "The remaining notes are on the crystal's structure and ground state.", "The gap in r²SCAN is typically 20 to 30% too narrow, by our tests."], "values": {"r²SCAN_gap_without_the_coupling_eV": 1.59, "r²SCAN_gap_with_the_coupling_eV": 1.59, "valence_top_at": "near k = (0.5, 0.25, 0)", "conduction_bottom_at": "Γ", "valence_spin_splitting_meV": 0, "valence_spin_splitting_coefficient_α_eV_Å": 0, "conduction_spin_splitting_meV": 0, "conduction_spin_splitting_coefficient_α_eV_Å": 0}, "structure": {"cell": {"a": 8.904, "b": 4.856, "c": 15.8, "beta": 98.31}, "sites": [["K", "4e", 0.1992, 0.1915, 0.114], ["C", "4e", 0.1766, 0.5334, 0.8792], ["C", "4e", 0.3324, 0.584, 0.8817], ["C", "4e", 0.3615, 0.7063, 0.4434], ["O", "4e", 0.0484, 0.6967, 0.1453], ["O", "4e", 0.1363, 0.163, 0.79], ["O", "4e", 0.3992, 0.0735, 0.2562], ["O", "4e", 0.4299, 0.5618, 0.1314], ["N", "4e", 0.0825, 0.1785, 0.3383], ["N", "4e", 0.1194, 0.7012, 0.9342], ["N", "4e", 0.229, 0.6368, 0.4714], ["N", "4e", 0.4396, 0.0268, 0.3322], ["N", "4e", 0.5008, 0.081, 0.0318]], "relaxed_in": "r²SCAN", "starting_structure": "a measured one from the Crystallography Open Database"}, "ground_state": {"method": "r²SCAN", "program": "dft", "energy_above_hull_meV_per_atom": 751, "magnetic_order": "none"}, "notes_on_the_results": {"notes": ["Without the coupling, neither edge is a threefold level that lies clear of the other bands, so no split-off energy is given."]}, "run_times": {"this_property": ["r²SCAN+SOC single point with band energies (52 atoms, 16 k-points, with a search for the band edges over many further k-points): 35 s on 16 vCPUs (AMD EPYC)."]}}